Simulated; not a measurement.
{"formula": "Tl2CrCl5", "space_group": "P4/mmm", "property": "orbital make-up of the electronic states", "method": {"name": "r²SCAN+U+rVV10 (U = 1 eV on Cr), with Löwdin's projections of the states", "program": "our DFT code", "known_error": "In our tests on eleven compounds of Cr to Ni, VASP's U, which acts on other orbitals than our DFT code's, gave the d states 1 to 9 points more of the valence edge, in one made the lowest empty state another band's, and moved the d states' centre up by up to 0.4 eV and the anion's p down by up to 0.6 in the five where those were compared, while another choice of orbitals often changes a share by 10 to 60% of itself."}, "notes": ["Our DFT code projects the states on free atoms' orbitals, made orthogonal by Löwdin's method, and our own script averages over energy, so counts and shares are approximate.", "A shell's centre is the mean energy of the middle 80% of its filled states, over all its element's atoms, and its marks are the means around their 10% and 90% points. Its count includes its share of the bonds, so a formally empty shell has one too.", "Energies are from the valence-band top, and states are counted down to −17 eV. A shell may have gaps between its marks, so its centre is a mean and needn't be a level. Weight in a distant band can pull a mark far out, and the centre too.", "The U lowers the filled states of the shell that it acts on and raises the empty ones, so these figures depend on its size.", "The shares of the highest filled and the lowest empty state are means over any states that are degenerate with them. Those within 0.3 eV can differ, since a flatter band nearby can outweigh that state.", "The rest of the states lies in shells that aren't named, such as most elements' outer s, or in no orbital, as between the atoms. Most metals' empty p shells aren't projected on, so their neighbours' counts and shares take in part of that weight.", "These states are calculated without spin–orbit coupling, which would split Tl 6p.", "The remaining notes are on the crystal's structure and ground state.", "In our tests on five chlorides and bromides, the gap in r²SCAN with a U was up to 1.5 eV too narrow.", "r²SCAN+U+rVV10 can choose the wrong magnetic order, or give one to a crystal that really has none."], "values": {"filled_shells": {"Tl 6s": {"electrons_per_atom": 2.0, "centre_eV": -2.84, "lower_mark_eV": -4.5, "upper_mark_eV": -0.3}, "Tl 6p": {"electrons_per_atom": 0.7, "centre_eV": null, "lower_mark_eV": null, "upper_mark_eV": -0.8}, "Cr 3d": {"electrons_per_atom": 4.5, "centre_eV": -2.4, "lower_mark_eV": -5.4, "upper_mark_eV": -0.5}, "Cl 3p": {"electrons_per_atom": 5.4, "centre_eV": -1.91, "lower_mark_eV": -4.1, "upper_mark_eV": -0.5}}, "shares_within_0.3_eV_of_the_valence_band_top_percent": {"Cl 3p": 66, "Tl 6s": 19, "Cr 3d": 13, "Tl 6p": 1, "the rest": 1}, "shares_within_0.3_eV_of_the_conduction_band_bottom_percent": {"Cr 3d": 74, "Cl 3p": 14, "the rest": 12}, "shares_of_the_highest_filled_state_percent": {"Cl 3p": 55, "Cr 3d": 23, "Tl 6s": 21, "the rest": 1}, "shares_of_the_lowest_empty_state_percent": {"Cr 3d": 77, "Cl 3p": 10, "the rest": 12}}, "structure": {"cell": {"a": 6.885, "c": 4.688}, "sites": [["Tl", "2e", 0, 0.5, 0.5], ["Cr", "1a", 0, 0, 0], ["Cl", "1b", 0, 0, 0.5], ["Cl", "4j", 0.2405, 0.2405, 0]], "relaxed_in": "r²SCAN+U+rVV10 (U = 1 eV on Cr)", "starting_structure": "a calculated one, made by putting other elements into a structure from the Materials Project or the Crystallography Open Database and relaxing it with the learned potential PET-OMat"}, "ground_state": {"method": "r²SCAN+U+rVV10", "program": "our DFT code", "energy_above_hull_meV_per_atom": 53, "magnetic_order": "antiferromagnetic"}, "notes_on_the_results": {"notes": ["Part of Tl 6p lies far down, among the s bands, which pull its lower mark down to −14.4 eV, and can pull its centre too, which comes out at −4.61 eV, so neither is given as a value."]}, "run_times": {"this_property": ["Our DFT code, r²SCAN+U+rVV10 single point with density of states (16 atoms, 4×4×4 k-mesh, 8×8×8 k-mesh for the density of states, spin-polarised): 44 s on 16 vCPUs (Intel Xeon)."]}}